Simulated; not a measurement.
{"film": "amorphous silicon oxycarbide with 9% C and no H", "gas": "H₂", "method": "Plane-wave PAW DFT in VASP 6.6.1, at Γ, in fixed periodic cells with one neutral molecule or atom of the gas. The learned potential PET-MAD-S 1.6, with D3, proposed the sites and paths, and chose the optimiser's steps. Any structure here was then relaxed on r²SCAN+rVV10's own forces, with a cutoff of 400 eV and VASP's standard PAW datasets for most non-metals. Those settings also gave the vibrations, and leave multiple bonds such as N₂'s about 1% too long. Energies are single points at those structures, with more accurate datasets and a cutoff of 600 eV, in r²SCAN+rVV10, rev-vdW-DF2, PBE0-D3(BJ) and r²SCAN. The last lacks long-range dispersion, and any of them may prefer another site or path than the first's. Spin is assumed to be absent. Energies have no zero-point or thermal term, unless they say so.", "cells": "The film is modelled by 5 periodic cells, with no surface, which were chosen from 12 for a low energy and a wide gap. Each was built from chosen groups, with no dangling bond, by Wooten, Winer and Weaire's bond switching on our own rough springs, at a chosen 2.3 g/cm³, so its chemistry is assumed, and a deposited film has more defects. The learned potential PET-MAD-S 1.6 then relaxed each, with or without a brief anneal, and kept whichever of 50 or more local disturbances lowered it, and r²SCAN+rVV10 relaxed it to zero stress. This case tried 5 of them, with their atoms relaxed again in VASP.", "check_against_measurements": "This case has no verdict of its own. r²SCAN+rVV10's medians, with zero-point energy, were compared with measurements by marks that were set beforehand. Plain, melt-quenched amorphous SiO₂ passes, against silica glass. For He, Ne, H₂, O₂, Ar and N₂ the barriers to diffusion are off by 0.11 eV (14%) on average, and the permeabilities, at 200 to 1,000 °C, by a factor of 5. With Kr too, the permeabilities' activation energies are off by 0.16 eV (19%). Ar's barriers are too high, and O₂'s and N₂'s too low. SiO₂ of ordinary density that was built by bond switching is too open: its permeabilities are about 30 times too high, and their activation energies just miss their mark of 25%. A looser set of four barriers to diffusion, whose real films may differ from these cells, is off by 44%, and misses its mark of 35%. He's in amorphous ZrSiO₄ is within 1%, and water's is too low by under 10% in SiO₂ and by about a quarter in porous SiCOH, but H₂'s in hydrogenated carbon is six times too high. Against membranes that probably have pores or defects, with no mark, the activation energies of He and H₂ in SiC:H are six to eight times too high, and in the most methylated SiCOH, He's is about 20% too high and CO₂'s a third of the measured one. So a deposited film may pass a gas far more easily than these cells do.", "known_errors": "These are of the barrier to permeation in r²SCAN+rVV10, with percentages of the values' mean size. A case's cells scatter by 0.42 eV (37%) on average, as a standard deviation, so a median of five is itself rough. In cells of 22 films, nearly all of light elements, eight k-points or single points in a second code (our DFT code) each moved it by under 0.01 eV (under 1%) on average. Relaxing at the final settings moved it by 0.02 eV (1%), mostly through one cell that fell by a fifth. In the learned potential, eight copies of the cell with one molecule lowered it by 0.04 eV (3%) on average, and by up to 0.12 eV, in the 20 that converged. A harder search from another seed gave the same value, to 0.03 eV, in 24 of 28 cells, a lower one in two, a higher one in one, and no path in one. ", "film_alone": {"atoms_in_a_cell": {"Si": 42, "C": 10, "O": 64}, "density_g_per_cm3": 2.39, "median_gap_at_Γ_eV": {"r²SCAN+rVV10": 5.06, "rev-vdW-DF2": 4.44, "PBE0-D3(BJ)": 6.71, "r²SCAN": 5.12}}, "definitions": "A cell's path is the lowest that was found on which the gas can go on without end, in any one direction, through the periodic film. A window is a narrow place between two voids, and a top is a maximum of the energy along a path. The barrier to permeation is the highest top's energy minus the free gas's, and is negative where the whole path lies below that. The barrier to diffusion is that top's energy minus the cell's lowest site's, for a gas that has come to equilibrium among the sites. The gas has to stay whole, with no new covalent bond, though it may bind to a metal's ion, and H₂O, NH₃, HF and H₂ to any cation. Nothing here includes pinholes, cracks, grain boundaries, pores wider than a cell or transport after a reaction, any of which can carry far more in a real film. The potential searched the windows, dropping any hop in which the gas reacts, and it alone shows that a path joins up. DFT converged those of its tops that could be the highest, and their rivals, and then relaxed to both sides of the highest. A ring is a loop of the film's bonds at that top. The gas is followed in straight lines from the top to the minima on both sides, and may cross the smallest ring well before or after the top, which counts only if that ring is still whole. A larger ring is also named if one was found around the gas at the top. A top's lowest vibration is taken for the one along the path, and is left out. The gas's vibrations are harmonic, with the film held. One whose force constant is negative or under 0.05 eV/Å² is listed as soft, and is raised to that wherever it's used. The film's strain energy is that of its atoms as they stand, with the gas taken away, minus the relaxed film's. Two of the film's atoms count as bonded up to 0.33 Å beyond their covalent radii's sum, but not a metal to a metal, Si or Ge, nor two cations that only share an edge. A bond is listed as broken or made only if their distance also changes by more than 0.5 Å.", "cells_with_a_value": 5, "median_barrier_to_permeation_eV": {"r²SCAN+rVV10": 0.13, "rev-vdW-DF2": 0.18, "PBE0-D3(BJ)": 0.09, "r²SCAN": 0.22}, "methods_with_dispersion_agree_on_that": {"on_the_sign": true, "spread_eV": 0.09, "as_a_percent_of_r²SCAN+rVV10's": 69}, "median_barrier_to_diffusion_eV": {"r²SCAN+rVV10": 0.26, "rev-vdW-DF2": 0.33, "PBE0-D3(BJ)": 0.24, "r²SCAN": 0.26}, "r²SCAN+rVV10's_medians_with_the_gas's_zero-point_energy_eV": {"permeation": 0.25, "diffusion": 0.33}, "rough_permeability": {"about": "By transition-state theory at each cell's highest top alone: (kT/h) × (q_top/q_gas) × exp(−E/kT) × L²/(3V) ÷ RT. E is the barrier to permeation with no zero-point energy, L the path's repeat and V the cell's volume. q_top is the partition function of the gas's vibrations there, less the lowest, and q_gas the free ideal gas's in a unit volume, both from the bottoms of their wells. Every method takes r²SCAN+rVV10's vibrations. For a dilute gas, the flux through a film is this times the difference in pressure, divided by the thickness. It leaves out other paths and tops, tunnelling, the film's own motion and any change in the film on heating. It's therefore uncertain by a power of ten at best, and by many where the barrier is high, the film is cold or the cells differ.", "median_log10_of_mol_per_m_s_Pa": {"25 °C": {"r²SCAN+rVV10": -16.9, "rev-vdW-DF2": -17.7, "PBE0-D3(BJ)": -16.2, "r²SCAN": -18.4}, "200 °C": {"r²SCAN+rVV10": -15.5, "rev-vdW-DF2": -16.0, "PBE0-D3(BJ)": -15.0, "r²SCAN": -16.5}, "400 °C": {"r²SCAN+rVV10": -14.8, "rev-vdW-DF2": -15.1, "PBE0-D3(BJ)": -14.4, "r²SCAN": -15.4}, "900 °C": {"r²SCAN+rVV10": -13.9, "rev-vdW-DF2": -14.1, "PBE0-D3(BJ)": -13.7, "r²SCAN": -14.3}}, "r²SCAN+rVV10's_in_each_cell": {"25 °C": [-32.2, -12.2, -15.5, -18.1, -16.9], "200 °C": [-25.3, -12.2, -14.4, -16.3, -15.5], "400 °C": [-21.7, -12.1, -13.8, -15.3, -14.8], "900 °C": [-18.0, -11.9, -13.0, -14.2, -13.9]}}, "by_cell": {"cell 1": {"search": "The potential tried 71 windows and relaxed 16 hops among 33 sites, in 13,009 force calls. The path repeats after 11.7 Å. DFT was run at 1 of its 4 tops, and at 1 of rival paths.", "highest_top": {"energy_above_the_free_gas_eV": {"r²SCAN+rVV10": 1.0, "rev-vdW-DF2": 1.07, "PBE0-D3(BJ)": 0.93, "r²SCAN": 1.11}, "r²SCAN+rVV10": {"it_is": "a converged saddle", "zero-point_energy_above_the_free_gas's_eV": 0.15, "gas's_wavenumbers_per_cm": [330, 480, 690, 870, 4520], "gas's_bonds_Å": [0.733], "nearest_contacts_Å": "H···O 2.18, H···O 2.25, H···O 2.26, H···O 2.48, H···Si 2.60, H···O 2.65", "gas's_Bader_charge": 0.01, "from_its_centre_to_the_untouched_film's_nearest_atom_Å": 1.72, "film's_largest_move_Å": "O 0.55", "film's_strain_energy_eV": 0.37, "film's_bonds_changed": "none", "gas's_atoms_from_its_centre_Å": "H 0.04 -0.30 -0.21; H -0.04 0.30 0.21", "film's_atoms_within_4_Å_of_that_centre": "O -2.02 -0.29 -0.88; O 0.85 1.21 -1.69; O 1.11 -0.82 1.78; Si -0.35 -0.97 2.46; O 2.55 0.82 0.29; O -1.50 2.23 0.75; C -2.14 -0.42 1.85; Si 2.23 1.65 -1.02; Si 2.59 -0.30 1.42; O -0.24 -2.90 -0.75; Si -2.78 -1.14 0.29; Si -2.49 1.40 1.73; Si -0.10 2.22 -2.51; Si -2.62 0.71 -2.02; O -1.38 1.30 -2.95; Si 0.20 -3.49 0.70; O -0.16 0.09 3.73; C -0.48 -2.89 2.37; Si -1.98 3.23 -0.45; O 3.41 -1.56 0.86; O 2.22 3.20 -0.64; C -0.51 3.71 -1.40"}}, "barrier_to_diffusion_eV": {"r²SCAN+rVV10": 1.14, "rev-vdW-DF2": 1.21, "PBE0-D3(BJ)": 1.08, "r²SCAN": 1.15}, "the_step_across_that_top_in_r²SCAN+rVV10": {"gas's_move_Å": 7.5, "film's_largest_move_Å": 0.0, "smallest_ring_found_that_the_gas_passes_through": "Si₆CO₅", "top_above_the_minima_on_its_two_sides,_at_the_relaxations'_settings_eV": [1.13, 1.12]}}, "cell 2": {"search": "The potential tried 63 windows and relaxed 35 hops among 49 sites, in 10,090 force calls. The path repeats after 11.6 Å. DFT was run at 7 of its 7 tops, and at 3 of rival paths.", "highest_top": {"energy_above_the_free_gas_eV": {"r²SCAN+rVV10": -0.06, "rev-vdW-DF2": -0.06, "PBE0-D3(BJ)": -0.09, "r²SCAN": 0.01}, "r²SCAN+rVV10": {"zero-point_energy_above_the_free_gas's_eV": 0.06, "gas's_wavenumbers_per_cm": [150, 200, 280, 310, 4390], "gas's_bonds_Å": [0.744], "nearest_contacts_Å": "H···O 2.49, H···O 2.58, H···O 2.68, H···O 3.03, H···O 3.13, H···Si 3.26", "gas's_Bader_charge": 0.0, "from_its_centre_to_the_untouched_film's_nearest_atom_Å": 2.84, "film's_largest_move_Å": "O 0.01", "film's_strain_energy_eV": 0.0, "film's_bonds_changed": "none", "gas's_atoms_from_its_centre_Å": "H -0.06 0.07 0.36; H 0.06 -0.07 -0.36", "film's_atoms_within_4_Å_of_that_centre": "O 0.19 0.53 2.80; O 0.85 1.74 -2.17; O -0.37 -1.32 -2.57; O 2.96 0.42 -1.06; O -2.16 -2.25 -0.74; Si 2.41 1.80 -1.70; Si 1.80 0.45 3.01; O 2.73 1.20 1.90; Si -1.78 -2.07 -2.32; Si -1.16 0.90 3.65"}}, "barrier_to_diffusion_eV": {"r²SCAN+rVV10": 0.07, "rev-vdW-DF2": 0.07, "PBE0-D3(BJ)": 0.06, "r²SCAN": 0.05}, "the_step_across_that_top_in_r²SCAN+rVV10": {"gas's_move_Å": 5.1, "film's_largest_move_Å": 0.0, "smallest_ring_found_that_the_gas_passes_through": "Si₁₂CO₁₁", "top_above_the_minima_on_its_two_sides,_at_the_relaxations'_settings_eV": [0.03, 0.05]}}, "cell 3": {"search": "The potential tried 72 windows and relaxed 24 hops among 43 sites, in 11,935 force calls. The path repeats after 11.5 Å. DFT was run at 2 of its 5 tops, and at 1 of rival paths.", "highest_top": {"energy_above_the_free_gas_eV": {"r²SCAN+rVV10": 0.11, "rev-vdW-DF2": 0.15, "PBE0-D3(BJ)": 0.05, "r²SCAN": 0.19}, "r²SCAN+rVV10": {"it_is": "a converged saddle", "zero-point_energy_above_the_free_gas's_eV": 0.08, "gas's_wavenumbers_per_cm": [180, 220, 330, 560, 4440], "gas's_bonds_Å": [0.741], "nearest_contacts_Å": "H···O 2.11, H···O 2.30, H···O 2.42, H···O 3.08, H···O 3.09, H···O 3.14", "gas's_Bader_charge": 0.0, "from_its_centre_to_the_untouched_film's_nearest_atom_Å": 2.41, "film's_largest_move_Å": "O 0.08", "film's_strain_energy_eV": 0.03, "film's_bonds_changed": "none", "gas's_atoms_from_its_centre_Å": "H -0.09 0.09 -0.35; H 0.09 -0.09 0.35", "film's_atoms_within_4_Å_of_that_centre": "O -0.93 0.96 -2.08; O 0.43 0.89 2.39; O 0.90 -2.33 0.78; O 0.02 -2.75 -1.53; O -2.24 1.28 1.94; Si -0.02 -3.34 -0.02; O 2.45 -0.79 2.18; Si -0.93 1.57 2.87; Si 1.65 -2.19 2.17; Si -2.30 1.84 -1.94; Si -0.27 0.46 -3.50; O 1.25 -0.11 -3.33; O -3.02 1.88 -0.47; Si 1.86 0.45 3.05; O -0.77 3.56 0.33; O 0.40 -2.02 3.22; O -1.49 -3.66 0.58"}}, "barrier_to_diffusion_eV": {"r²SCAN+rVV10": 0.24, "rev-vdW-DF2": 0.29, "PBE0-D3(BJ)": 0.2, "r²SCAN": 0.24}, "the_step_across_that_top_in_r²SCAN+rVV10": {"gas's_move_Å": 5.4, "film's_largest_move_Å": 0.0, "smallest_ring_found_that_the_gas_passes_through": "Si₉O₉", "top_above_the_minima_on_its_two_sides,_at_the_relaxations'_settings_eV": [0.21, 0.24]}}, "cell 4": {"search": "The potential tried 71 windows and relaxed 14 hops among 41 sites, in 12,147 force calls. The path repeats after 11.8 Å. DFT was run at 1 of its 7 tops, and at 1 of rival paths.", "highest_top": {"energy_above_the_free_gas_eV": {"r²SCAN+rVV10": 0.2, "rev-vdW-DF2": 0.23, "PBE0-D3(BJ)": 0.18, "r²SCAN": 0.3}, "r²SCAN+rVV10": {"it_is": "a converged saddle", "zero-point_energy_above_the_free_gas's_eV": 0.12, "gas's_wavenumbers_per_cm": [330, 430, 480, 650, 4430], "gas's_bonds_Å": [0.741], "nearest_contacts_Å": "H···O 2.21, H···O 2.29, H···O 2.37, H···O 2.74, H···O 2.82, H···Si 2.83", "gas's_Bader_charge": 0.0, "from_its_centre_to_the_untouched_film's_nearest_atom_Å": 2.3, "film's_largest_move_Å": "O 0.13", "film's_strain_energy_eV": 0.06, "film's_bonds_changed": "none", "gas's_atoms_from_its_centre_Å": "H -0.20 -0.31 0.04; H 0.20 0.31 -0.04", "film's_atoms_within_4_Å_of_that_centre": "O -1.84 0.65 1.45; O 2.35 0.52 -0.52; O -0.79 -2.12 -1.24; O 1.04 -0.85 -2.37; Si 2.37 -0.83 -1.45; O 0.58 1.27 2.58; Si -0.48 -1.39 -2.67; O -2.87 0.60 -1.07; Si -1.02 1.35 2.67; O -0.57 3.14 0.15; Si -3.09 1.01 0.45; O 2.79 -1.95 -0.29; O -1.74 -0.42 -3.08; Si 3.61 0.83 0.47; O 2.96 1.92 1.53; Si -2.01 -3.14 -0.93; O -3.26 -2.12 -0.70; Si 2.12 1.66 2.92"}}, "barrier_to_diffusion_eV": {"r²SCAN+rVV10": 0.34, "rev-vdW-DF2": 0.37, "PBE0-D3(BJ)": 0.33, "r²SCAN": 0.35}, "the_step_across_that_top_in_r²SCAN+rVV10": {"gas's_move_Å": 5.9, "film's_largest_move_Å": 0.0, "smallest_ring_found_that_the_gas_passes_through": "Si₇O₇", "top_above_the_minima_on_its_two_sides,_at_the_relaxations'_settings_eV": [0.28, 0.29]}}, "cell 5": {"search": "The potential tried 71 windows and relaxed 15 hops among 41 sites, in 9,728 force calls. The path repeats after 11.7 Å. DFT was run at 2 of its 5 tops, and at 0 of rival paths.", "highest_top": {"energy_above_the_free_gas_eV": {"r²SCAN+rVV10": 0.13, "rev-vdW-DF2": 0.18, "PBE0-D3(BJ)": 0.09, "r²SCAN": 0.22}, "r²SCAN+rVV10": {"it_is": "a converged saddle", "zero-point_energy_above_the_free_gas's_eV": 0.12, "gas's_wavenumbers_per_cm": [310, 340, 590, 670, 4390], "gas's_bonds_Å": [0.743], "nearest_contacts_Å": "H···O 2.20, H···O 2.21, H···O 2.58, H···O 2.62, H···Si 2.70, H···O 2.76", "gas's_Bader_charge": 0.0, "from_its_centre_to_the_untouched_film's_nearest_atom_Å": 2.33, "film's_largest_move_Å": "O 0.15", "film's_strain_energy_eV": 0.04, "film's_bonds_changed": "none", "gas's_atoms_from_its_centre_Å": "H 0.29 -0.01 0.24; H -0.29 0.01 -0.24", "film's_atoms_within_4_Å_of_that_centre": "O 2.17 -1.01 -0.36; O -2.28 0.80 0.25; O -0.40 1.23 2.39; Si -1.86 0.78 1.82; O 0.27 -1.05 -2.56; Si 1.65 -1.54 -1.81; O 1.66 -0.20 2.62; O -2.20 -0.67 2.47; O 1.88 2.42 1.70; Si 0.54 0.55 3.52; O 1.18 -3.08 -1.59; Si 3.68 -1.00 0.34; Si -3.70 1.41 -0.31"}}, "barrier_to_diffusion_eV": {"r²SCAN+rVV10": 0.26, "rev-vdW-DF2": 0.33, "PBE0-D3(BJ)": 0.24, "r²SCAN": 0.26}, "the_step_across_that_top_in_r²SCAN+rVV10": {"gas's_move_Å": 4.6, "film's_largest_move_Å": 0.1, "smallest_ring_found_that_the_gas_passes_through": "Si₁₀CO₉", "top_above_the_minima_on_its_two_sides,_at_the_relaxations'_settings_eV": [0.25, 0.25]}}}, "run_times": ["r²SCAN+rVV10 relaxation and vibrations of the free gas, in VASP (2 atoms): 198 s on 16 vCPUs (AMD EPYC).", "single points in r²SCAN+rVV10, then rev-vdW-DF2, then r²SCAN, then PBE0-D3(BJ), in VASP, 16 runs (2 to 118 atoms): 162 to 2,323 s each on 16 vCPUs (AMD EPYC, Intel Xeon).", "r²SCAN+rVV10 relaxation of the film alone, in VASP, 6 runs (116 atoms): 166 to 425 s each on 16 vCPUs (AMD EPYC, Intel Xeon).", "the search for sites and paths with the learned potential PET-MAD-S 1.6, 5 runs (118 atoms): 1,585 to 3,044 s each on 16 vCPUs (AMD EPYC).", "r²SCAN+rVV10 relaxation of the gas at a site, in VASP, 20 runs (118 atoms): 183 to 483 s each on 16 vCPUs (AMD EPYC, Intel Xeon).", "r²SCAN+rVV10 search for the saddle at a top, in VASP, 19 runs (118 atoms): 340 to 1,942 s each on 16 vCPUs (AMD EPYC, Intel Xeon).", "r²SCAN+rVV10 relaxations from both sides of the highest top, in VASP, 5 runs (118 atoms): 955 to 2,457 s each on 16 vCPUs (AMD EPYC).", "single points in r²SCAN+rVV10, in VASP, 10 runs (116 atoms): 231 to 432 s each on 16 vCPUs (AMD EPYC, Intel Xeon).", "r²SCAN+rVV10 vibrations of the gas in the held film, in VASP, 10 runs (118 atoms): 575 to 845 s each on 16 vCPUs (AMD EPYC, Intel Xeon)."]}